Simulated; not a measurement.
{"formula": "Cr2Os3Ir3", "space_group": "Pm", "property": "orbital make-up of the electronic states", "method": {"name": "r²SCAN, with Löwdin's projections of the states", "program": "our DFT code", "known_error": "In our tests on 61 crystals, our DFT code and VASP agreed within 0.05 eV on a centre and 1 point on a share nine times in ten, but another choice of orbitals often changes a share by 10 to 60% of itself, and typically moves a centre by 0.1 eV, or by 0.3 for an early metal's d and 0.7 for a metal's p."}, "notes": ["Our DFT code projects the states on free atoms' orbitals, made orthogonal by Löwdin's method, and our own script averages over energy, so counts and shares are approximate.", "A shell's centre is the mean energy of the middle 80% of its filled states, over all its element's atoms, and its marks are the means around their 10% and 90% points. Its count includes its share of the bonds, so a formally empty shell has one too.", "Energies are from the Fermi level, and states are counted down to −12 eV, or −17 for Cr 3d. A shell may have gaps between its marks, so its centre is a mean and needn't be a level. Weight in a distant band can pull a mark far out, and the centre too.", "Densities of states are of both spins, and are converged to about 5%, except beside narrow peaks and in dips. Those at the Fermi level are averaged over about 0.1 eV, so beside a steep edge they take in its tail.", "The rest of the states lies in shells that aren't named, such as most elements' outer s, or in no orbital, as between the atoms. Most metals' empty p shells aren't projected on, so their neighbours' counts and shares take in part of that weight.", "These states are calculated without spin–orbit coupling, which would split Ir 5d and Os 5d.", "The remaining notes are on the crystal's structure and ground state.", "r²SCAN puts the magnetic metals Cr, Fe and Co too low in energy beside many of their compounds, so one that has been made can seem unstable, most of all where that element is among its competing phases.", "r²SCAN can give a metal moments that are too large, or that the real one lacks, and can choose the wrong order."], "caution": "The crystal's structure or ground state is in some doubt; see the notes after the results.", "structure": {"cell": {"a": 5.394, "b": 4.27, "c": 5.415, "beta": 119.81}, "sites": [["Cr", "1a", 0, 0, 0], ["Cr", "1b", 0.3317, 0.5, 0.675], ["Os", "1a", 0.0038, 0, 0.5129], ["Os", "1a", 0.49, 0, 0.9966], ["Os", "1b", 0.8362, 0.5, 0.6768], ["Ir", "1a", 0.4949, 0, 0.5063], ["Ir", "1b", 0.3254, 0.5, 0.1648], ["Ir", "1b", 0.8305, 0.5, 0.1647]], "relaxed_in": "r²SCAN", "starting_structure": "a calculated one from the Open Quantum Materials Database"}, "values": {"filled_shells": {"Cr 3d": {"electrons_per_atom": 5.1, "centre_eV": -2.42, "lower_mark_eV": -5.8, "upper_mark_eV": -0.6}, "Os 5d": {"electrons_per_atom": 6.9, "centre_eV": -3.72, "lower_mark_eV": -6.5, "upper_mark_eV": -1.0}, "Ir 5d": {"electrons_per_atom": 7.8, "centre_eV": -4.05, "lower_mark_eV": -6.6, "upper_mark_eV": -1.3}}, "states_at_the_fermi_level_per_eV_per_atom": 0.59, "mean_states_per_eV_per_atom_in_ranges_from_the_fermi_level": {"−1.5 to 0 eV": 0.86, "−0.3 to 0 eV": 0.55, "0 to 0.3 eV": 0.65, "0 to 1.5 eV": 0.94}, "shares_at_the_fermi_level_percent": {"Os 5d": 37, "Cr 3d": 30, "Ir 5d": 24, "the rest": 9}, "states_at_the_fermi_level_per_eV_per_atom_of_its_element": {"Cr 3d": 0.71, "Os 5d": 0.59, "Ir 5d": 0.38}}, "ground_state": {"method": "r²SCAN", "program": "our DFT code", "energy_above_hull_meV_per_atom": 54, "magnetic_order": "antiferromagnetic", "kind_of_order_is_decided_in_this_method": false}, "notes_on_the_results": {"notes": ["Within 1.5 eV of the Fermi level the density of states, per eV and atom and averaged over about 0.1 eV, is highest (1.32) at +1.20 eV. Within 1.5 eV of the Fermi level it is lowest (0.54) at −0.20 eV.", "The remaining notes are on the crystal's structure and ground state.", "The magnetic order is undecided, since the lowest states are too close to rank with confidence."]}, "run_times": {"this_property": ["Our DFT code, r²SCAN single point with density of states (16 atoms, 256 k-points, 1,568-point k-mesh for the density of states, spin-polarised): 7.5 min on 16 vCPUs (Intel Xeon)."]}}